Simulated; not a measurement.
{"formula": "Ba3GeO4", "space_group": "Pmn2_1", "property": "elastic stiffness", "method": {"name": "r²SCAN, from the stresses under small strains with the atoms relaxed, at 0 K", "program": "dft", "known_error": "In our tests of r²SCAN on semiconductors and insulators without moments, the bulk modulus was typically 6% from the measured one (167 crystals), and the shear modulus 4%, mostly too high (57)."}, "notes": ["The remaining notes are on the crystal's structure and ground state.", "The gap in r²SCAN is typically 20 to 30% too narrow, by our tests."], "caution": "Some of these results are doubtful; see the notes after them.", "structure": {"cell": {"a": 11.171, "b": 5.403, "c": 5.411}, "sites": [["Ba", "2a", 0, 0.2522, 0], ["Ba", "4b", 0.2497, 0.2504, 0.5035], ["Ge", "2a", 0, 0.7278, 0.5251], ["O", "2a", 0, 0.3963, 0.4919], ["O", "2a", 0, 0.7602, 0.8564], ["O", "4b", 0.2301, 0.2546, 0.0121]], "relaxed_in": "r²SCAN", "starting_structure": "a calculated one from the Alexandria database"}, "values": {"bulk_modulus_GPa": null, "shear_modulus_GPa": null, "young_modulus_GPa": null, "poisson_ratio": null, "elastically_stable": null, "elastic_constants_GPa": null, "density_g_per_cm3": 5.58}, "ground_state": {"method": "r²SCAN", "program": "dft", "energy_above_hull_meV_per_atom": 127, "magnetic_order": "none"}, "notes_on_the_results": {"notes": ["A strain of about 1% moves atoms by up to 0.54 Å, and that cell ends about 17 meV per atom below the relaxed crystal. So the crystal is unstable, or only a small barrier keeps it from a lower structure, and there are no reliable elastic constants. Atoms of the site O3, counting that element's sites in the structure's order, move furthest, one of them roughly along a, under the strain ε₂ = −1%, ε₅ = +1.5% (x along a and y in the plane of a and b).", "A linear fit to the stresses all the same gives, in GPa, C₁₁ = 37.8, C₁₂ = 24.0, C₁₃ = 26.7, C₂₂ = 94.3, C₂₃ = 55.6, C₃₃ = 80.0, C₄₄ = 28.3, C₅₅ = −5.5, C₆₆ = −34.0 (atoms relaxed under strains of about 1%, x along a and y in the plane of a and b). By those the crystal would be mechanically unstable. These numbers may be far off, and don't count as results.", "That fit includes the lower structure's stress, so its numbers aren't this crystal's."]}, "run_times": {"this_property": ["r²SCAN relaxation in a fixed cell for the elastic constants, 6 runs (16 atoms, 64 k-points): from 52 s (5 steps) to 2.9 min (11 steps) on 4 vCPUs, summing to 10 min."]}}